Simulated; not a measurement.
{"formula": "Y2Co2Cu", "space_group": "C2/c", "property": "plasma frequency and Fermi velocity", "method": {"name": "r²SCAN", "program": "The DFT code and BoltzTraP2 26.3.1", "known_error": "In our tests on 28 metals, its plasma frequencies missed the measured ones by 13% in the median and were mostly too high, most of all in the magnets Fe and FeSn, at 1.7 and 2.6 times the measured."}, "notes": ["BoltzTraP2 interpolated the bands from 1622 irreducible k-points. The sums over the Fermi surface are at 300 K, without spin–orbit coupling. The plasma frequency is Drude's, unscreened. All electrons are taken to have one mean free path λ, which isn't calculated. Correlations that make electrons heavier are left out.", "These are the figures of the magnetic order that is given, and can change much with that order.", "The remaining notes are on the crystal's structure and ground state.", "r²SCAN puts the magnetic metals Cr, Fe and Co too low in energy beside many of their compounds, so one that has been made can seem unstable, most of all where that element is among its competing phases.", "r²SCAN can give a metal moments that are too large, or that the real one lacks, and can choose the wrong order."], "structure": {"cell": {"a": 8.512, "b": 5.419, "c": 8.036, "beta": 103.66}, "sites": [["Y", "8f", 0.1528, 0.1253, 0.1531], ["Co", "8f", 0.1316, 0.37, 0.503], ["Cu", "4e", 0, 0.6303, 0.25]], "relaxed_in": "r²SCAN", "starting_structure": "a calculated one from the Alexandria database"}, "values": {"plasma_frequency_eV": 2.53, "rms_fermi_velocity_1e5_m_per_s": 2.97, "resistivity_times_mean_free_path_1e-16_ohm_m2": 24.3, "lowest_plasma_frequency_eV": 2.01, "highest_plasma_frequency_eV": 2.78, "resistivity_times_mean_free_path_along_best_axis_1e-16_ohm_m2": 20.3, "resistivity_times_mean_free_path_along_worst_axis_1e-16_ohm_m2": 37.0}, "ground_state": {"method": "r²SCAN", "program": "dft", "energy_above_hull_meV_per_atom": 113, "magnetic_order": "antiferromagnetic"}, "notes_on_the_results": {"notes": ["The plasma frequency is 2.78 eV at 7° from a, 2.72 along b and 2.01 at 7° from the normal to the ab plane, with a root mean square of 2.53. On their own k-mesh, these sums have 0.50 states per eV and atom at the Fermi level.", "The resistivity times λ is 20.3 × 10⁻¹⁶ Ω m² at 6° from a, 21.1 along b and 37.0 at 6° from the normal to the ab plane, with a harmonic mean of 24.3.", "The remaining notes are on the crystal's structure and ground state.", "Another structure of this formula, one from Alexandria in space group Immm, lies 49 meV per atom below the crystal."]}, "run_times": {"this_property": ["r²SCAN single point with band energies, 8 runs (10 atoms, 500 k-points, spin-polarised): from 56 s (bands at 296 k-points) to 93 s (bands at 540 k-points) on 16 vCPUs (Intel Xeon), summing to 9.1 min.", "BoltzTraP2, band interpolation and Boltzmann transport, 3 runs (10 atoms): from 4 s (12 bands, 203 irreducible k-points) to 16 s (14 bands, 1,622 irreducible k-points) on 4 vCPUs (AMD EPYC), summing to 25 s.", "Together these used 2.5 vCPU-hours."]}}